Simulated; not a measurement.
{"formula": "C11H10Cu2I2N2S", "space_group": "P-1", "property": "orbital make-up of the electronic states", "method": {"name": "r²SCAN+rVV10, with Löwdin's projections of the states", "program": "our DFT code", "known_error": "In our tests on 61 crystals, our DFT code and VASP agreed within 0.05 eV on a centre and 1 point on a share nine times in ten, but another choice of orbitals often changes a share by 10 to 60% of itself, and typically moves a centre by 0.1 eV, or by 0.3 for an early metal's d and 0.7 for a metal's p."}, "notes": ["Our DFT code projects the states on free atoms' orbitals, made orthogonal by Löwdin's method, and our own script averages over energy, so counts and shares are approximate.", "A shell's centre is the mean energy of the middle 80% of its filled states, over all its element's atoms, and its marks are the means around their 10% and 90% points. Its count includes its share of the bonds, so a formally empty shell has one too.", "Energies are from the valence-band top, and states are counted down to −12 eV. A shell may have gaps between its marks, so its centre is a mean and needn't be a level. Weight in a distant band can pull a mark far out, and the centre too.", "The shares of the highest filled and the lowest empty state are means over any states that are degenerate with them. Those within 0.3 eV can differ, since a flatter band nearby can outweigh that state.", "The rest of the states lies in shells that aren't named, such as most elements' outer s, or in no orbital, as between the atoms. Most metals' empty p shells aren't projected on, so their neighbours' counts and shares take in part of that weight.", "These states are calculated without spin–orbit coupling, which would split I 5p.", "The remaining notes are on the crystal's structure and ground state.", "r²SCAN binds monovalent Cu in halides too weakly against divalent Cu and the metal, by 0.3 to 0.5 eV for each Cu atom in our tests against measurement. So it makes the real CuCl, CuBr and CuI unstable, and halides with less Cu too stable.", "r²SCAN+rVV10 puts Cu's and Ag's filled d levels too high, so such a compound's gap is typically 0.6 to 1.1 eV too narrow, and can close."], "caution": "Some of these results are doubtful; see the notes after them.", "values": {"filled_shells": {"N 2p": {"electrons_per_atom": 3.3, "centre_eV": -5.6, "lower_mark_eV": -9.1, "upper_mark_eV": -2.7}, "H 1s": {"electrons_per_atom": 0.6, "centre_eV": -6.98, "lower_mark_eV": -10.0, "upper_mark_eV": -4.5}, "Cu 3d": {"electrons_per_atom": 9.8, "centre_eV": -1.36, "lower_mark_eV": -3.3, "upper_mark_eV": -0.3}, "C 2p": {"electrons_per_atom": 2.6, "centre_eV": -6.17, "lower_mark_eV": -9.7, "upper_mark_eV": -2.7}, "S 3p": {"electrons_per_atom": 3.9, "centre_eV": -5.24, "lower_mark_eV": -8.4, "upper_mark_eV": -1.4}, "I 5p": {"electrons_per_atom": 5.6, "centre_eV": -2.27, "lower_mark_eV": -3.7, "upper_mark_eV": -0.5}}, "shares_within_0.3_eV_of_the_valence_band_top_percent": {"Cu 3d": 60, "I 5p": 23, "S 3p": 7, "N 2p": 4, "C 2p": 3, "H 1s": 1, "the rest": 3}, "shares_within_0.3_eV_of_the_conduction_band_bottom_percent": {"C 2p": 62, "N 2p": 22, "Cu 3d": 3, "S 3p": 3, "H 1s": 1, "I 5p": 1, "the rest": 9}, "shares_of_the_highest_filled_state_percent": {"Cu 3d": 56, "I 5p": 34, "N 2p": 3, "S 3p": 3, "C 2p": 1, "the rest": 2}, "shares_of_the_lowest_empty_state_percent": {"C 2p": 61, "N 2p": 23, "Cu 3d": 3, "S 3p": 2, "H 1s": 1, "I 5p": 1, "the rest": 9}}, "structure": {"cell": {"a": 7.62, "b": 8.358, "c": 11.757, "alpha": 93.45, "beta": 91.34, "gamma": 109.84}, "sites": [["N", "2i", 0.1274, 0.4238, 0.3769], ["N", "2i", 0.2003, 0.22, 0.1219], ["H", "2i", 0.0173, 0.297, 0.0259], ["H", "2i", 0.0209, 0.1927, 0.4487], ["H", "2i", 0.0929, 0.888, 0.2863], ["H", "2i", 0.1167, 0.3822, 0.7706], ["H", "2i", 0.2057, 0.6509, 0.2997], ["H", "2i", 0.2273, 0.1561, 0.7989], ["H", "2i", 0.2631, 0.9471, 0.9321], ["H", "2i", 0.3068, 0.856, 0.6078], ["H", "2i", 0.4131, 0.0735, 0.3179], ["H", "2i", 0.4937, 0.0875, 0.1757], ["Cu", "2i", 0.3916, 0.4476, 0.4122], ["Cu", "2i", 0.4302, 0.4095, 0.0804], ["C", "2i", 0.0155, 0.715, 0.5991], ["C", "2i", 0.0283, 0.2005, 0.0805], ["C", "2i", 0.0704, 0.9719, 0.2251], ["C", "2i", 0.0872, 0.541, 0.3181], ["C", "2i", 0.092, 0.4769, 0.7199], ["C", "2i", 0.1064, 0.0512, 0.8212], ["C", "2i", 0.1275, 0.9344, 0.8945], ["C", "2i", 0.1994, 0.7423, 0.6319], ["C", "2i", 0.2212, 0.1073, 0.1936], ["C", "2i", 0.239, 0.6212, 0.6943], ["C", "2i", 0.4156, 0.1348, 0.2383], ["S", "2i", 0.4671, 0.6352, 0.7374], ["I", "2i", 0.3738, 0.6939, 0.0658], ["I", "2i", 0.3974, 0.2275, 0.563]], "relaxed_in": "r²SCAN+rVV10", "starting_structure": "a measured one from the Crystallography Open Database"}, "ground_state": {"method": "r²SCAN+rVV10", "program": "our DFT code", "energy_above_hull_meV_per_atom": 224, "magnetic_order": "none"}, "notes_on_the_results": {"notes": ["What a shell has below the lowest energy that is counted, as in the 2s bands of N, O and F, is left out, so its count can be short. That limit may run through a band here, so the marks and centres of H 1s may depend on it."]}, "run_times": {"this_property": ["Our DFT code, r²SCAN+rVV10 single point with density of states (56 atoms, 48 k-points, 280-point k-mesh for the density of states): 3.3 min on 16 vCPUs (AMD EPYC)."]}}